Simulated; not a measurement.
{"property": "formation energy and charge levels of a defect in a 2D semiconductor or insulator", "host": "monolayer TiS₃ (ZrSe₃ type)", "formula": "TiS3", "defect": "a vacancy on an outer site of S beside a vacancy on an outer site of S in the same plane of atoms", "symbol": "v_S–v_S", "series": ["Atoms on an outer site of S, beside a vacancy on an outer site of S in the same plane of atoms, in monolayer TiS₃, with what is put in changing", "Monolayers with a vacancy on the site of an anion beside a vacancy on the site of an anion in the same plane of atoms, with the host changing"], "method": "Plane-wave PAW DFT in our DFT code, on a free-standing monolayer that repeats only in its plane, with no symmetry and no vibrations. r²SCAN+rVV10 made 58 rough relaxations in a cell of 64 sites at one k-point, from different sites, remade bonds, random moves and net spins, and from the lowest neutral shapes among 120 relaxations in a learned potential. The search had no starts from the learned potential PET-MAD. In 3,051 other cases its starts gave a neutral form over 0.1 eV (4% of a typical gap) below the other first starts' in 1.0%, and such a form of another defect in 2.4%. That test covered only neutral states. r²SCAN+rVV10 relaxed the lowest few at each charge in the main cell of 192 sites at Γ, and HSE06, which has no dispersion here, relaxed the lowest few of those, and each charge's shape at the next. r²SCAN+rVV10 also tried HSE06's lowest. rev-vdW-DF2 relaxed only r²SCAN+rVV10's lowest, or failing that HSE06's. Each of these three functionals has its own lattice, which is held. Forces were brought under 0.025 eV/Å. The charges from −2 to +2 were tried. The screened hybrid is a single point on HSE06's structure. It is r²SCAN with a share of exact exchange that follows the sheet's calculated screening, from 8% at short range to 100% at long range. Spin–orbit coupling is only in the values that name it, which are single points with any moment along the normal. Each listed charge's lowest state in the main cell was tested by our DFT code's search for lower electronic states. A charged cell is corrected to a lone defect by our own form of the dielectric-slab correction (after Komsa and others, Phys. Rev. X 4, 031044), with r²SCAN+rVV10's static polarisabilities and the far atoms' potentials.", "lab_check_and_known_error": "This kind missed its lab check for levels, sites and ionisation energies, and passed it for the type of doping. The levels were measured by tunnelling in Mo and W dichalcogenides on substrates, while these sheets are free, and are themselves uncertain by 0.1 to 0.35 eV. With spin–orbit shifts added, HSE06's one-electron levels missed 21 measured depths by 0.30 eV on average (14% of the gap, against a mark of 10%), mostly by being shallower, and ordered 87% of clearly different pairs rightly. Its charge transition levels missed 12 by 0.29 eV (15%), the screened hybrid's by 0.27 (14%), and both ordered only 55% rightly. HSE06 had the measured type of doping in 24 of 26 cases, and the site, shape or spin in 10 of 14, some of them measured on thicker crystals, and two hosts' ionisation energies missed by 3% on average. Before doubtful measurements were set aside those were 25 of 29, 10 of 15 and, for three hosts, 6%. No formation energy was checked against a measurement. In r²SCAN+rVV10, and mostly in Mo and W dichalcogenides, a cell about twice as large moved formation energies and levels by 0.02 eV on average (under 1% of the mean energy or gap), though a shallow carrier's can move by 0.2. In that functional VASP repeated 49 formation energies to 0.02 eV on average (0.7% of their mean size), and 99 levels to under 0.01 eV (0.3% of the gap). In 59 cases from across this kind, a search with three times the starts found an HSE06 state that was over 0.1 eV lower (4% of a typical gap) at 10 of 195 charges, by up to 0.85 eV, though at none in a Mo or W dichalcogenide.", "definitions": "A defect counts as named while its guests stay near their sites and no other atom leaves its own by most of a bond. Other defects of the same atoms, such as swaps, weren't searched in full. Charge transition levels are thermodynamic, between the lowest shapes and spins found at each charge, and include the weakly screened energy of charging a sheet in vacuum. Of the band gaps, only the screened hybrid's and G₀W₀'s have that energy too, so a level just beyond another method's edge (a negative depth) can be inside a free sheet's gap. The screened hybrid's depths can be a few tenths of an eV too large, as its gap is mostly wider than G₀W₀'s and lacks spin–orbit coupling. A substrate or a dielectric would narrow the gap, and make donors and acceptors shallower. A carrier spreads over the cell if its mean weight on the outer half of the atoms is over 60% of that on all. A charge that is only such a carrier isn't counted, and a method that doesn't hold a charge has no value for its levels. A defect that is positive at mid-gap acts as a donor, and one that is negative as an acceptor, while a neutral one may still be a deep trap. There two charges are given where a level lies within 0.1 eV, and a neutral defect's spread carrier counts as given up. The screening length is 2π times the in-plane polarisability. One-electron levels are Kohn–Sham eigenvalues above that method's valence band, aligned by the far atoms with no charge correction. They're among the ten bands on either side of the last filled one, less those that spread over the cell. Without spin or spin–orbit coupling each holds two electrons. HSE06's solid reservoirs have r²SCAN+rVV10's cells, which are scaled to its own minimum unless they hold layers, chains or molecules. In a limit that is rich in one of the host's elements, the monolayer sets the other's, and no further compound is considered. A method in which the monolayer is unstable against its elements has no such limits. Heights count from the bent sheet, and nearest atoms are in Å from the defect's middle, with z along the normal. Moments are Hirshfeld's. A small v is a vacancy.", "notes": ["In HSE06 and r²SCAN+rVV10 neutral v_S–v_S is metastable, since the same atoms are lower as another defect, which is described at the end. No barrier between them was calculated, and no other neutral value is of that form.", "v_S–v_S(0) is counted, in r²SCAN+rVV10 and the runs that start from it, with a net spin of 0 μB.", "At the charge -1, r²SCAN+rVV10 didn't hold a further electron at the defect.", "At the charge -2, r²SCAN+rVV10 didn't hold a further electron at the defect."], "host_values": {"lattice_constants_Å": {"HSE06": [3.395, 5.007], "r²SCAN+rVV10": [3.401, 5.007], "rev-vdW-DF2": [3.396, 4.993]}, "bonds_in_HSE06_Å": {"S–S": [2.03], "Ti–S": [2.44, 2.47, 2.66]}, "band_gap_eV": {"HSE06": 1.09, "screened hybrid": 1.51, "r²SCAN+rVV10": 0.52, "rev-vdW-DF2": 0.3, "r²SCAN+rVV10 with spin–orbit coupling": 0.52, "G₀W₀ from r²SCAN, on HSE06's structure": 1.37}, "valence_band_from_the_vacuum_eV": {"HSE06": -5.76, "screened hybrid": -6.03, "r²SCAN+rVV10": -5.59, "rev-vdW-DF2": -5.58, "r²SCAN+rVV10 with spin–orbit coupling": -5.59}, "static_screening_length_in_r²SCAN+rVV10_Å": 69.6, "formation_energy_eV_per_formula_unit": {"HSE06": -4.48, "r²SCAN+rVV10": -4.47, "rev-vdW-DF2": -4.16}}, "formation_energy_when_neutral_eV": {"caution": "Some of these results are doubtful; see the notes after them.", "from α-S": {"HSE06": 2.15, "r²SCAN+rVV10": 2.29, "rev-vdW-DF2": 1.97}, "Ti-rich": {"HSE06": -0.84, "r²SCAN+rVV10": -0.69, "rev-vdW-DF2": -0.81}, "S-rich": {"HSE06": 2.15, "r²SCAN+rVV10": 2.29, "rev-vdW-DF2": 1.97}, "notes_on_the_results": {"caution": ["The defect overlaps its images, so this value depends on the cell's size. In r²SCAN+rVV10 it moves by +0.32 eV from Γ to the zone's boundary. In r²SCAN+rVV10 and rev-vdW-DF2 a carrier spreads over the cell, unlike in HSE06. At the charge 0, r²SCAN+rVV10 has another shape or spin than HSE06, and rev-vdW-DF2 starts from that. At the charge 0 the same atoms were 1.6 eV lower as another defect, in HSE06, which isn't counted."]}}, "energy_to_part_it_into_its_two_neutral_defects_eV": {"HSE06": -1.77, "r²SCAN+rVV10": -1.77, "rev-vdW-DF2": -1.37}, "charge_with_the_Fermi_level_at_mid_gap": {"HSE06": "+1 or 0", "screened hybrid": "+1 or 0", "r²SCAN+rVV10": "+1", "rev-vdW-DF2": "+1"}, "charges_stable_within_the_gap": {"HSE06": [1, 0], "screened hybrid": [2, 1, 0]}, "charge_transition_levels": [{"transition": "(+2/+1)", "caution": "Some of these results are doubtful; see the notes after them.", "from_the_vacuum_eV": {"HSE06": -5.82, "screened hybrid": -5.87, "r²SCAN+rVV10": -5.96, "r²SCAN+rVV10 with spin–orbit coupling": -5.96}, "above_the_valence_band_eV": {"HSE06": -0.06, "screened hybrid": 0.16, "r²SCAN+rVV10": -0.37, "r²SCAN+rVV10 with spin–orbit coupling": -0.38}, "below_the_conduction_band_eV": {"HSE06": 1.15, "screened hybrid": 1.35, "r²SCAN+rVV10": 0.89, "r²SCAN+rVV10 with spin–orbit coupling": 0.89}, "notes_on_the_results": {"caution": ["In r²SCAN+rVV10 and r²SCAN+rVV10 with spin–orbit coupling a carrier spreads over the cell, unlike in HSE06."]}}, {"transition": "(+1/0)", "caution": "Some of these results are doubtful; see the notes after them.", "from_the_vacuum_eV": {"HSE06": -5.22, "screened hybrid": -5.24, "r²SCAN+rVV10": -5.34, "rev-vdW-DF2": -5.57, "r²SCAN+rVV10 with spin–orbit coupling": -5.34}, "above_the_valence_band_eV": {"HSE06": 0.55, "screened hybrid": 0.79, "r²SCAN+rVV10": 0.25, "rev-vdW-DF2": 0.01, "r²SCAN+rVV10 with spin–orbit coupling": 0.24}, "below_the_conduction_band_eV": {"HSE06": 0.54, "screened hybrid": 0.72, "r²SCAN+rVV10": 0.27, "rev-vdW-DF2": 0.29, "r²SCAN+rVV10 with spin–orbit coupling": 0.28}, "notes_on_the_results": {"caution": ["The defect overlaps its images, so this value depends on the cell's size. In r²SCAN+rVV10 it moves by +0.21 eV from Γ to the zone's boundary. In r²SCAN+rVV10, rev-vdW-DF2 and r²SCAN+rVV10 with spin–orbit coupling a carrier spreads over the cell, unlike in HSE06. At the charge 0, r²SCAN+rVV10 has another shape or spin than HSE06, and rev-vdW-DF2 starts from that. At the charge 0 the same atoms were 1.6 eV lower as another defect, in HSE06, which isn't counted."]}}], "agreement_of_the_methods": "HSE06, r²SCAN+rVV10 and rev-vdW-DF2 agree on the sign of the formation energy from the elements, and span 0.32 eV, or 14% of the largest. HSE06, screened hybrid, r²SCAN+rVV10 and rev-vdW-DF2 agree on its charge at mid-gap, though a level lies close to there. From the vacuum, the 3 functionals' (+2/+1) levels span 0.14 eV, or 13% of HSE06's gap. From the vacuum, the 4 functionals' (+1/0) levels span 0.35 eV, or 32% of HSE06's gap.", "states": [{"charge": 2, "method": "HSE06", "net_spin_μB": 0, "structure": "A site of S is empty, and around it Ti–Ti is 4.07 Å, against 3.40 Å in the perfect sheet. A site of S is empty, and around it Ti–Ti is 4.07 Å, against 3.40 Å in the perfect sheet. The two sites are 2.02 Å apart, in one plane of atoms.", "one_electron_levels_in_the_gap_eV": {"HSE06": [], "r²SCAN+rVV10 with spin–orbit coupling": []}, "charge_correction_eV": 2.78, "nearest_atoms": ["S 0.00 -3.90 2.76", "S 0.00 3.90 2.76", "Ti -2.03 0.00 0.93", "Ti 2.03 0.00 0.93", "S -1.70 2.46 0.41", "S -1.70 -2.46 0.41", "S 1.70 2.46 0.41", "S 1.70 -2.46 0.40", "S -3.32 1.01 2.67", "S 3.32 -1.01 2.66", "S 3.32 1.01 2.67", "S -3.32 -1.01 2.67", "S 0.00 0.00 -0.40"]}, {"charge": 1, "method": "HSE06", "net_spin_μB": 1, "structure": "A site of S is empty, and around it Ti–Ti is 4.10 Å, against 3.40 Å in the perfect sheet. A site of S is empty, and around it Ti–Ti is 4.10 Å, against 3.40 Å in the perfect sheet. The two sites are 2.02 Å apart, in one plane of atoms.", "largest_moments_μB": ["Ti 0.59", "Ti 0.24", "Ti 0.07"], "one_electron_levels_in_the_gap_eV": {"HSE06": ["0.18: up, filled, 71% on Ti, 29% on S"], "r²SCAN+rVV10 with spin–orbit coupling": []}, "charge_correction_eV": 0.71, "nearest_atoms": ["S 0.01 3.90 2.76", "S 0.01 -3.90 2.76", "Ti -2.01 0.00 0.94", "Ti 2.09 0.00 0.99", "S -1.69 2.46 0.41", "S -1.69 -2.46 0.41", "S 1.72 2.47 0.41", "S 1.72 -2.47 0.41", "S 3.30 1.01 2.77", "S 3.30 -1.01 2.77", "S -3.30 1.01 2.68", "S -3.30 -1.01 2.68", "S 0.02 0.00 -0.37"]}, {"charge": 0, "method": "HSE06", "net_spin_μB": 2, "structure": "A site of S is empty, and around it Ti–Ti is 4.12 Å, against 3.40 Å in the perfect sheet. A site of S is empty, and around it Ti–Ti is 4.12 Å, against 3.40 Å in the perfect sheet. The two sites are 2.02 Å apart, in one plane of atoms.", "largest_moments_μB": ["Ti 0.60", "Ti 0.60", "Ti 0.26", "Ti 0.26"], "one_electron_levels_in_the_gap_eV": {"HSE06": ["0.19: up, filled, 73% on Ti, 27% on S", "0.32: up, filled, 65% on Ti, 35% on S"], "r²SCAN+rVV10 with spin–orbit coupling": []}, "nearest_atoms": ["S 0.00 3.89 2.75", "S 0.00 -3.89 2.75", "Ti 2.06 0.00 0.99", "Ti -2.06 0.00 0.99", "S -3.26 1.01 2.78", "S 3.26 -1.01 2.78", "S 3.26 1.01 2.78", "S -3.26 -1.01 2.78", "S -1.71 2.48 0.41", "S 1.71 2.48 0.41", "S 1.71 -2.48 0.41", "S -1.71 -2.48 0.41", "S 0.00 0.00 -0.35"], "next_states_found": [{"higher_by_eV": {"HSE06": 0.39}, "net_spin_μB": 0, "structure": "A site of S is empty, and around it Ti–Ti is 4.11 Å, against 3.40 Å in the perfect sheet. A site of S is empty, and around it Ti–Ti is 4.11 Å, against 3.40 Å in the perfect sheet. The two sites are 2.02 Å apart, in one plane of atoms."}]}], "the_same_neutral_atoms_as_another_defect": {"lower_by_eV": {"HSE06": 1.58, "r²SCAN+rVV10": 1.58}, "method": "HSE06", "net_spin_μB": 0, "structure": "A site of S is empty, and around it S–Ti is 2.30 Å, against 2.47 Å in the perfect sheet. A site of S is empty, and around it S–Ti is 2.30 Å, against 2.47 Å in the perfect sheet. The two sites are 2.98 Å apart, in one plane of atoms."}, "run_times": ["r²SCAN+rVV10 single point in our DFT code (64 atoms): 19 s on 4 vCPUs (AMD EPYC).", "r²SCAN+rVV10 rough relaxations of the search, up to eight in turn, in our DFT code, 13 runs (62 atoms): 42 to 1,080 s each on 4 vCPUs (AMD EPYC 9755).", "relaxations with a learned potential, and not DFT (62 atoms): 3 s on one shared H100.", "r²SCAN+rVV10 single point in our DFT code, 5 runs (190 to 192 atoms): 58 to 202 s each on 16 vCPUs (AMD EPYC, AMD EPYC 9755, Intel Xeon 6975P-C).", "r²SCAN+rVV10 relaxation in our DFT code, 8 runs (190 atoms): 134 to 637 s each on 16 vCPUs (AMD EPYC 9755, Intel Xeon 6975P-C, Intel Xeon Platinum 8488C).", "HSE06 single point in our DFT code (192 atoms): 14 s on one H200.", "HSE06 relaxation in our DFT code, 5 runs (190 atoms): 13 to 32 s each on one H100.", "r²SCAN+rVV10 search for a lower electronic state in our DFT code, 4 runs (190 atoms): 625 to 1,069 s each on 16 vCPUs (AMD EPYC 9755, Intel Xeon 6975P-C).", "HSE06 search for a lower electronic state in our DFT code, 4 runs (190 atoms): 50 to 59 s each on one H100.", "screened hybrid single point in our DFT code (192 atoms): 42 s on one H200.", "screened hybrid single point with a search for a lower electronic state in our DFT code, 3 runs (190 atoms): 65 to 145 s each on one H100.", "rev-vdW-DF2 single point in our DFT code (192 atoms): 39 s on 16 vCPUs (AMD EPYC).", "rev-vdW-DF2 relaxation with a search for a lower electronic state in our DFT code, 3 runs (190 atoms): 166 to 451 s each on 16 vCPUs (AMD EPYC 9755).", "r²SCAN+rVV10 spin–orbit single point in our DFT code (192 atoms): 20 s on one H200.", "r²SCAN+rVV10 spin–orbit single point with a search for a lower electronic state in our DFT code, 3 runs (190 atoms): 26 to 60 s each on one H100."]}